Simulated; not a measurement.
{"formula": "Sr6Co2RuO12", "space_group": "C2/m", "property": "electric field gradients and quadrupole couplings", "method": {"name": "r²SCAN+U (U = 2.3 eV on Co)", "program": "dft", "known_error": "In our tests on 74 crystals, none a known magnet or with a U, 83 quadrupole couplings lay typically 10% from the measured ones, but small ones can be far off, and in four salts with nearly degenerate d orbitals Fe's Mössbauer splittings were mostly 1.6 to 3 times too large."}, "notes": ["The gradients are for atoms at rest. Vzz is the tensor's principal value of largest size. A coupling is the size of eQVzz/h, for the isotope's tabulated quadrupole moment Q (Stone, IAEA, INDC(NDS)-0833, 2021). A site's number counts its element's sites in the structure's order.", "The gradients are those of the magnetic state, whose order, uneven filling of the orbitals or slight distortion can give a site a gradient or an asymmetry that the structure's symmetry forbids. Where it makes a site's atoms differ, the largest is given. An NQR line leaves out the hyperfine field of that order, which would split it.", "The remaining notes are on the crystal's structure and ground state.", "r²SCAN+U can choose the wrong magnetic order, or give one to a crystal that really has none."], "caution": "Some of these results are doubtful; see the notes after them.", "structure": {"cell": {"a": 16.437, "b": 5.471, "c": 6.77, "beta": 113.83}, "sites": [["Sr", "4i", 0.1236, 0, 0.7184], ["Sr", "4i", 0.2181, 0, 0.2855], ["Sr", "4i", 0.4519, 0, 0.7101], ["Co", "4i", 0.3321, 0, 0.9996], ["Ru", "2a", 0, 0, 0], ["O", "4e", 0.25, 0.25, 0], ["O", "4i", 0.0537, 0, 0.3197], ["O", "4i", 0.2817, 0, 0.6879], ["O", "4i", 0.3853, 0, 0.3119], ["O", "8j", 0.0823, 0.2495, -0.0001]], "relaxed_in": "r²SCAN+U (U = 2.3 eV on Co)", "starting_structure": "a guess, made by putting other elements into another crystal's structure, and relaxing or resizing it with learned potentials"}, "values": {"sites": {"Sr1": {"Vzz_1e21_V_per_m2": -3.38, "asymmetry": 0.43, "isotope": "87Sr", "quadrupole_coupling_size_MHz": 24.9, "highest_NQR_line_MHz": 4.09}, "Sr2": {"Vzz_1e21_V_per_m2": -2.71, "asymmetry": 0.51, "isotope": "87Sr", "quadrupole_coupling_size_MHz": 20.0, "highest_NQR_line_MHz": 3.26}, "Sr3": {"Vzz_1e21_V_per_m2": -2.52, "asymmetry": 0.97, "isotope": "87Sr", "quadrupole_coupling_size_MHz": 18.6, "highest_NQR_line_MHz": 2.85}, "Co": {"Vzz_1e21_V_per_m2": 11.5, "asymmetry": 0.86, "Vzz_axis": "at 58° to its shortest bond (to O)", "isotope": "59Co", "quadrupole_coupling_size_MHz": 117, "highest_NQR_line_MHz": 23.1}, "Ru": {"Vzz_1e21_V_per_m2": -2.75, "asymmetry": 0.13, "isotope": "101Ru", "quadrupole_coupling_size_MHz": 30.6, "highest_NQR_line_MHz": 9.16}, "O1": {"Vzz_1e21_V_per_m2": 16.1, "asymmetry": 0.15, "isotope": "17O", "quadrupole_coupling_size_MHz": 9.96, "highest_NQR_line_MHz": 2.98}, "O2": {"Vzz_1e21_V_per_m2": 5.84, "asymmetry": 0.02, "isotope": "17O", "quadrupole_coupling_size_MHz": 3.61, "highest_NQR_line_MHz": 1.08}, "O3": {"Vzz_1e21_V_per_m2": 8.73, "asymmetry": 0.21, "isotope": "17O", "quadrupole_coupling_size_MHz": 5.4, "highest_NQR_line_MHz": 1.61}, "O4": {"Vzz_1e21_V_per_m2": 8.53, "asymmetry": 0.22, "isotope": "17O", "quadrupole_coupling_size_MHz": 5.28, "highest_NQR_line_MHz": 1.57}, "O5": {"Vzz_1e21_V_per_m2": 10.1, "asymmetry": 0.13, "isotope": "17O", "quadrupole_coupling_size_MHz": 6.23, "highest_NQR_line_MHz": 1.86}}}, "ground_state": {"method": "r²SCAN+U", "program": "dft", "energy_above_hull_meV_per_atom": 3, "magnetic_order": "ferromagnetic", "kind_of_order_is_decided_in_this_method": false}, "notes_on_the_results": {"notes": ["By Löwdin's projections, Co's d orbitals hold 7.09 electrons, and dxy + dx²−y² − (dxz + dyz)/2 − dz² is +0.41, with z along the axis of Vzz. These counts move charge from anions to cations, so they compare only between sites with like neighbours, and to about 0.03 electron. A positive imbalance makes Vzz more positive, but uneven p orbitals, which aren't counted, often outweigh it.", "At Sr1, Sr2, Sr3, Ru, O1, O2, O3, O4 and O5, a coarser mesh of k-points may change the gradient by up to a quarter, or by 0.04 × 10²¹ V/m² where it is small.", "Where the asymmetry is near 1, Vzz's sign and axis say little.", "The remaining notes are on the crystal's structure and ground state.", "The magnetic order is undecided, since the lowest states are too close to rank with confidence.", "The electrons with a U may settle in several states, and this is the lowest that a search found in this cell.", "The crystal comes out as a metal with its U, which suits insulators: a U favours moments, and an order of charges or orbitals that would open a gap can be missed.", "The ground state leaves out spin–orbit coupling, which is strong on Ru, and can change or remove the moments, and with them the order and any gap."]}, "run_times": {"this_property": ["r²SCAN+U single point with electric field gradients, 2 runs (21 atoms, spin-polarised): 2.4 min (330 k-points) and 6.1 min (768 k-points) on 16 vCPUs (AMD EPYC).", "r²SCAN+U single point (21 atoms, 330 k-points, spin-polarised): 3.1 min on 16 vCPUs (AMD EPYC).", "Together these used 3.1 vCPU-hours."]}}